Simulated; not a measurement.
{"formula": "BaPtBi", "space_group": "P-6m2", "property": "plasma frequency and Fermi velocity", "method": {"name": "r²SCAN+rVV10", "program": "The DFT code and BoltzTraP2 26.3.1", "known_error": "In our tests on 28 metals, its plasma frequencies missed the measured ones by 13% in the median and were mostly too high, most of all in the magnets Fe and FeSn, at 1.7 and 2.6 times the measured."}, "notes": ["BoltzTraP2 interpolated the bands from 176 irreducible k-points. The sums over the Fermi surface are at 300 K, without spin–orbit coupling. The plasma frequency is Drude's, unscreened. All electrons are taken to have one mean free path λ, which isn't calculated. Correlations that make electrons heavier are left out.", "These are the figures of the magnetic order that is given, and can change much with that order."], "caution": "The crystal's structure or ground state is in some doubt; see the notes after the results.", "values": {"plasma_frequency_eV": 3.85, "rms_fermi_velocity_1e5_m_per_s": 4.84, "resistivity_times_mean_free_path_1e-16_ohm_m2": 19.4, "lowest_plasma_frequency_eV": 0.73, "highest_plasma_frequency_eV": 4.68, "resistivity_times_mean_free_path_along_best_axis_1e-16_ohm_m2": 13.1, "resistivity_times_mean_free_path_along_worst_axis_1e-16_ohm_m2": 412, "spin_polarisation_of_current_percent": -3}, "structure": {"cell": {"a": 4.702, "c": 14.467}, "sites": [["Ba", "1a", 0, 0, 0], ["Ba", "2g", 0, 0, 0.3327], ["Pt", "1d", "1/3", "2/3", 0.5], ["Pt", "2i", "2/3", "1/3", 0.1689], ["Bi", "1f", "2/3", "1/3", 0.5], ["Bi", "2h", "1/3", "2/3", 0.1629]], "relaxed_in": "r²SCAN+rVV10", "starting_structure": "a calculated one from the Alexandria database"}, "ground_state": {"method": "r²SCAN+rVV10", "program": "dft", "energy_above_hull_meV_per_atom": 15, "magnetic_order": "ferromagnetic", "kind_of_order_is_decided_in_this_method": false}, "notes_on_the_results": {"notes": ["The plasma frequency is 4.68 eV in the ab plane and 0.73 along c, with a root mean square of 3.85.", "The resistivity times λ is 13.1 × 10⁻¹⁶ Ω m² in the ab plane and 412 along c, with a harmonic mean of 19.4.", "The mean plasma frequency is 2.68 eV for the majority spin and 2.76 eV for the minority spin, which add in squares. In these sums the two spins have 0.29 and 0.45 states per eV and atom, with root-mean-square velocities of 5.39 and 4.45 × 10⁵ m/s. With one relaxation time, the current's spin polarisation is 3%, in favour of the minority spin.", "The remaining notes are on the crystal's structure and ground state.", "Another structure of this formula, one built by analogy with a form of BaPtSb, in space group P-6m2 too but with its atoms arranged differently, lies 5 meV per atom below the crystal.", "The magnetic order is undecided, since a rougher run with opposed spins, which are slight within the atomic spheres, ended near or below parallel spins and wasn't followed up. DFT often gives a metal weak moments that the real one lacks, so this one's may not be real."]}, "run_times": {"this_property": ["r²SCAN+rVV10 single point with band energies, 5 runs (9 atoms, 484 k-points, spin-polarised): from 32 s (bands at 72 k-points) to 67 s (bands at 320 k-points) on 16 vCPUs (AMD EPYC), summing to 4.0 min.", "BoltzTraP2, band interpolation and Boltzmann transport, 3 runs (9 atoms, 12 bands): from 6 s (42 irreducible k-points) to 6 s (176 irreducible k-points) on 4 vCPUs (AMD EPYC), summing to 18 s.", "Together these used 66 vCPU-minutes."]}}